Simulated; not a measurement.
{"formula": "Fe5PdPt6", "space_group": "Cmmm", "property": "plasma frequency and Fermi velocity", "method": {"name": "r²SCAN", "program": "The DFT code and BoltzTraP2 26.3.1", "known_error": "In our tests on 28 metals, its plasma frequencies missed the measured ones by 13% in the median and were mostly too high, most of all in the magnets Fe and FeSn, at 1.7 and 2.6 times the measured."}, "notes": ["BoltzTraP2 interpolated the bands from 551 irreducible k-points. The sums over the Fermi surface are at 300 K, without spin–orbit coupling. The plasma frequency is Drude's, unscreened. All electrons are taken to have one mean free path λ, which isn't calculated. Correlations that make electrons heavier are left out.", "These are the figures of the magnetic order that is given, and can change much with that order.", "The remaining notes are on the crystal's structure and ground state.", "r²SCAN can give a metal moments that are too large, or that the real one lacks, and can choose the wrong order."], "structure": {"cell": {"a": 3.882, "b": 11.727, "c": 7.477}, "sites": [["Fe", "2a", 0, 0, 0], ["Fe", "4i", 0, 0.3261, 0], ["Fe", "4j", 0, 0.339, 0.5], ["Pd", "2d", 0, 0, 0.5], ["Pt", "4l", 0, 0.5, 0.2354], ["Pt", "8n", 0, 0.168, 0.2518]], "relaxed_in": "r²SCAN", "starting_structure": "a calculated one from the Alexandria database"}, "values": {"plasma_frequency_eV": 5.09, "rms_fermi_velocity_1e5_m_per_s": 5.19, "resistivity_times_mean_free_path_1e-16_ohm_m2": 13.5, "lowest_plasma_frequency_eV": 4.84, "highest_plasma_frequency_eV": 5.37, "resistivity_times_mean_free_path_along_best_axis_1e-16_ohm_m2": 11.3, "resistivity_times_mean_free_path_along_worst_axis_1e-16_ohm_m2": 16.5, "spin_polarisation_of_current_percent": 75}, "ground_state": {"method": "r²SCAN", "program": "dft", "energy_above_hull_meV_per_atom": 0, "magnetic_order": "ferromagnetic"}, "notes_on_the_results": {"notes": ["The plasma frequency is 5.37 eV along a, 5.03 along b and 4.84 along c, with a root mean square of 5.09.", "The resistivity times λ is 11.3 × 10⁻¹⁶ Ω m² along a, 13.8 along b and 16.5 along c, with a harmonic mean of 13.5.", "The mean plasma frequency is 4.75 eV for the majority spin and 1.81 eV for the minority spin, which add in squares. In these sums the two spins have 0.14 and 0.38 states per eV and atom, with root-mean-square velocities of 9.36 and 2.16 × 10⁵ m/s. With one relaxation time, the current's spin polarisation is 75%, in favour of the majority spin."]}, "run_times": {"this_property": ["r²SCAN single point with band energies, 8 runs (12 atoms, 540 k-points, spin-polarised): from 27 s (bands at 88 k-points) to 45 s (bands at 275 k-points) on 16 vCPUs (AMD EPYC), summing to 4.8 min.", "BoltzTraP2, band interpolation and Boltzmann transport, 3 runs (12 atoms): from 27 s (15 bands, 88 irreducible k-points) to 45 s (17 bands, 551 irreducible k-points) on 4 vCPUs (AMD EPYC), summing to 1.7 min.", "Together these used 84 vCPU-minutes."]}}